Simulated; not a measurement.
{"formula": "MgInTiS4", "space_group": "Imma", "property": "electronic permittivity and Born charges", "method": {"name": "HSE06 perturbation theory, with the ions held, on the structure from r²SCAN, in its magnetic order", "program": "dft", "known_error": "In our tests of HSE06 on 15 magnetic insulators, beside four in which it gave no value or didn't finish, the electronic permittivity was typically 6% from the measured one, and no crystal's mean error was much over 10%, except in two compounds of Eu, whose values were 20 and 51% too high."}, "notes": ["The indices and the reflectance, at normal incidence, hold well below the gap and above the vibrations, and the polarisability is by Clausius and Mossotti's relation. A single permittivity is a mean over directions, and the single index and the reflectance follow from the mean electronic permittivity. The principal indices are listed lowest first, and the birefringence is their spread.", "Tensors have x along a and y in the plane of a and b, and a Born tensor is that of the atom at its site's listed position, with a row for each direction of the field. An element's sites are numbered in the structure's order.", "The structure's stability wasn't tested in HSE06.", "The remaining notes are on the crystal's structure and ground state.", "r²SCAN can choose the wrong magnetic order, or give one to a crystal that really has none."], "caution": "Some of these results are doubtful; see the notes after them.", "values": {"electronic_permittivity": 6.0, "refractive_index": 2.45, "principal_refractive_indices": [2.395, 2.45, 2.502], "birefringence": 0.107, "reflectance_below_the_gap": 0.177, "electronic_polarisability_Å3_per_formula_unit": 22.3, "electronic_permittivity_tensor": [[6.26, 0, 0], [0, 5.74, 0], [0, 0, 6.0]], "born_charges_e": [{"site": "Mg", "mean": 2.33, "tensor": [[2.21, 0, 0], [0, 2.46, 0], [0, 0, 2.32]]}, {"site": "In", "mean": 3.41, "tensor": [[2.81, 0, 0], [0, 3.87, 1.23], [0, 1.12, 3.54]]}, {"site": "Ti", "mean": 3.21, "tensor": [[4.36, 0, 0.79], [0, 2.19, 0], [0.76, 0, 3.08]]}, {"site": "S1", "mean": -2.29, "tensor": [[-2.61, 0, 0], [0, -2.23, -0.06], [0, 0.02, -2.02]]}, {"site": "S2", "mean": -2.18, "tensor": [[-2.07, 0, 0.15], [0, -2.03, 0], [0.04, 0, -2.45]]}]}, "structure": {"cell": {"a": 7.332, "b": 7.536, "c": 10.797}, "sites": [["Mg", "4e", 0, 0.25, 0.6259], ["In", "4a", 0, 0, 0], ["Ti", "4c", 0.25, 0.25, 0.25], ["S", "8h", 0, 0.0204, 0.2463], ["S", "8i", 0.2427, 0.25, 0.0171]], "relaxed_in": "r²SCAN", "starting_structure": "a calculated one from the Materials Project"}, "ground_state": {"method": "r²SCAN", "program": "dft", "energy_above_hull_meV_per_atom": 55, "magnetic_order": "antiferromagnetic"}, "notes_on_the_results": {"notes": ["Where the gap without exact exchange is narrow or closed, as it is here, HSE06's electronic permittivity can be far off.", "The remaining notes are on the crystal's structure and ground state.", "Calculated moments can open a gap as narrow as this crystal's in one that is really a metal, as r²SCAN's do in TaSe₂, though a real gap may also be wider."]}, "run_times": {"this_property": ["HSE06 single point (14 atoms, 3×3×3 k-mesh, spin-polarised): 18 s on 16 vCPUs (AMD EPYC).", "HSE06 DFPT permittivity and Born charges with their ground state (14 atoms, 3×3×3 k-mesh, further k-points of its own for the field's response, spin-polarised): 28 min on 32 vCPUs (Intel Xeon).", "Together these used 15 vCPU-hours."]}}